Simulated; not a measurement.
{"series": "the O 1s line of O that is bonded to two Al and two Mo at an interface, from that of the amorphous Al₂O₃ there, by the stack", "what_changes": "the stack, and the atom's own place and strain", "about": "These values are gathered from the members' own records, and the series may have further members that aren't given here. A pair of members is compared in the methods that have both. The methods disagree on it if two put it in opposite orders, each by more than any stated margin, and it's otherwise too close to tell if one is within that margin. Signs are counted likewise. A percentage is null where the mean size is within the margin. Agreement between methods doesn't show that they're right.", "quantities": [{"quantity": "its shift, in eV", "methods_and_checks": ["XPS binding energies by ΔSCF in VASP 6.6.1, with plane waves to 420 eV and PAW potentials, in the meta-GGA r²SCAN, the meta-GGA LAK and the GGA PBEsol, each self-consistent. A binding energy is the total energy with one core electron taken from one atom, less the ground state's, with the atoms held. The valence electrons relax about the hole. The hole is spherical and has no spin, and the other core electrons are frozen, so there are no multiplets, spin–orbit splittings, satellites or widths. The structures were relaxed beforehand in our DFT code's r²SCAN. The runs have the one k-point (¼, ¼, 0), 0.2 eV of Gaussian smearing and no spin. The electron goes to the Fermi level, so the cell stays neutral. The hole's periodic images are removed by this study's own model of a Gaussian charge between grounded plates, with the oxide's calculated optical permittivity. The metal's electrons screen the hole, partly on its own atom, whose gain is counted in the bands within about 1 eV of the Fermi level. Holes are made only in the metal and within about 5.5 Å of it, since in so small a cell a further one and its images can pull the oxide's conduction band down to the Fermi level. Each binding energy is calculated as a difference from the same line in a gas, and put on an absolute scale by the measured O 1s at 539.9 eV in H₂O (as given in Huang, J. Chem. Theory Comput., 20, 7990, 2024). A shift uses no measured value. Against measurements, this study's HSE06 values (r²SCAN's at metals) were off on average by 0.32 eV (28.4%) in 55 shifts of atoms at interfaces or defects (with the right sign in 50 of the 51 of 0.3 eV or more), 0.33 eV (12.1%) in 16 shifts between layers (with the right sign in 16 of the 16 of 0.3 eV or more) and 0.42 eV (42% of a typical shift of 1 eV) in 38 lines counted from another element's or from a metal's Fermi level. Our marks are 25% with nine right signs in ten for each of the first two groups, and 0.5 eV for the third. By those, the first misses. Without GeO₂'s values, whose miss led us to change Ge's PAW file, the first group was 0.29 eV (26.6%) off, and the first misses. 49 more measured values have no calculated one. A measured peak's assignment to a bonding is itself often inferred, and some were measured on another shell, as Ga's and Ge's 3d. Of the shifts in the first two groups, O's 12 were 0.50 eV (32.1%) off. As a test of the frozen core, HSE06's shifts between gas molecules were set against all-electron ΔSCF in PySCF: O 1s was, on average over 15 shifts, 0.02 eV (1%) off. Each value is one atom's, in one small model, and atoms of one bonding differ by a few tenths of an eV in a glass. The core is frozen but for the hole."], "members": [{"member": "O231 in a stack of amorphous Al₂O₃ between Mo(110) electrodes with 6.2 more O per nm², 1.7 Å into the amorphous Al₂O₃ from the electrode's outer plane at interface 2", "note": "At a gate the oxide's mean line has the screening of up to three holes, which the metal screens unevenly, so it's uncertain by a few tenths of an eV.", "r²SCAN": -1.21, "LAK": -1.3, "PBEsol": -1.02}, {"member": "O231 in a stack of amorphous Al₂O₃ between Mo(110) electrodes, 1.9 Å into the amorphous Al₂O₃ from the electrode's outer plane at interface 1", "note": "At a gate the oxide's mean line has the screening of up to three holes, which the metal screens unevenly, so it's uncertain by a few tenths of an eV.", "r²SCAN": -0.2}]}]}